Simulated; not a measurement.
{"formula": "Ca2Ta2O7", "space_group": "Fd-3m", "property": "core-level shift in X-ray photoemission", "of": {"line": "O 1s", "reference": "IrO₂, in space group 136"}, "method": {"name": "r²SCAN without spin–orbit coupling, with a core electron taken out of one atom in a supercell of 88 atoms, and the valence electrons relaxed (ΔSCF). Our own script subtracts the reference crystal's result", "program": "VASP 6.6.1, with our DFT code and pydefect 0.10.1 for a charged supercell's images", "known_error": "In our tests on 16 lines of oxides with a gap, 11 shifts were 0.4 to 1.5 eV above the measured ones, by 1.1 on average, and the others, which were Ti's and those of the narrow-gap Bi₂O₂Se, were up to 0.8 below them."}, "notes": ["The hole leaves the supercell charged. The screening part includes a correction of +0.44 eV for its periodic images, with the electrons' permittivity of 4.5 that our DFT code gives in r²SCAN.", "Counted from the valence band's top, as the known error's measurements of such crystals are too, a shift tells as much of that top as of the atom's charge. Counted from the Fermi level, as most spectra are, the line would lie higher by up to that top's real distance from the conduction band. The top is r²SCAN's, whose error differs between kinds of state, so a small shift between two crystals with unlike tops may be the functional's.", "The sites of O are numbered as the structure lists them, and a value without a site is the mean over its atoms.", "A positive shift is a higher binding energy than the reference's. The initial-state part is from the level's depth in the ground state, and the screening part is positive where the hole is screened less well than in the reference. Satellites, vibrations and surfaces are left out.", "The level's depth is from the crystal's own cell, and the screening part from two runs of the supercell with the same settings, with the hole and without. There the hole's atom is a species of its own, and the others may have softer PAW files.", "The reference was calculated at its measured structure.", "The remaining notes are on the crystal's structure and ground state.", "A real form can lie above another if it is made at high pressure or temperature. DFT can also misrank two forms, as r²SCAN puts rutile above anatase, and hcp Co above bcc.", "The gap in r²SCAN is typically 20 to 30% too narrow, by our tests."], "structure": {"origin_choice": 2, "cell": {"a": 10.432}, "sites": [["Ca", "16c", 0, 0, 0], ["Ta", "16d", 0.5, 0.5, 0.5], ["O", "8a", 0.125, 0.125, 0.125], ["O", "48f", 0.4326, 0.125, 0.125]], "relaxed_in": "r²SCAN", "starting_structure": "a measured one from the Crystallography Open Database"}, "values": {"binding_energy_from_the_valence_band_top_eV": 529.02, "binding_energy_shift_eV": -0.98, "initial_state_part_eV": -2.51, "screening_part_eV": 1.53, "binding_energy_from_the_valence_band_top_by_site_eV": {"O1": 526.86, "O2": 529.38}, "binding_energy_shift_by_site_eV": {"O1": -3.14, "O2": -0.62}, "initial_state_part_by_site_eV": {"O1": -4.73, "O2": -2.14}, "screening_part_by_site_eV": {"O1": 1.59, "O2": 1.52}, "counted_from": "the valence band's top", "reference_counted_from": "the Fermi level"}, "ground_state": {"method": "r²SCAN", "program": "our DFT code", "energy_above_hull_meV_per_atom": 15, "magnetic_order": "none"}, "notes_on_the_results": {"notes": ["The remaining notes are on the crystal's structure and ground state.", "The crystal lies 15 meV per atom above another structure of this formula, one built by analogy with a form of Ca₂Nb₂O₇, in space group P2_1."]}, "run_times": {"this_property": ["Our DFT code, r²SCAN DFPT permittivity and Born charges with their ground state (22 atoms, 4×4×4 k-mesh, 4×4×4 k-mesh for the density and further k-points of its own for the field's response): 18 s on 16 vCPUs (AMD EPYC).", "pydefect, image-charge correction: 2 s on 4 vCPUs (AMD EPYC).", "Its runs, timed or not, include those on its reference."]}}